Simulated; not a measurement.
{"formula": "Hg3VSe2F6", "space_group": "C2/m", "property": "electric field gradients and quadrupole couplings", "method": {"name": "r²SCAN+U+rVV10 (U = 1 eV on V)", "program": "dft", "known_error": "These runs use the DFT code's usual PAW data, as the ground state did."}, "notes": ["The gradients are for atoms at rest. Vzz is the tensor's principal value of largest size. A coupling is the size of eQVzz/h, for the isotope's tabulated quadrupole moment Q (Stone, IAEA, INDC(NDS)-0833, 2021). A site's number counts its element's sites in the structure's order.", "Spin–orbit coupling is left out, which can move the gradients at and beside Hg. In our tests it moved some heavy elements' by next to nothing, and Bi's in Bi₂Se₃ by over half.", "The gradients are those of the magnetic state, whose order, uneven filling of the orbitals or slight distortion can give a site a gradient or an asymmetry that the structure's symmetry forbids. Where it makes a site's atoms differ, the largest is given. An NQR line leaves out the hyperfine field of that order, which would split it.", "The remaining notes are on the crystal's structure and ground state.", "In our tests on five chlorides and bromides, the gap in r²SCAN with a U was up to 1.5 eV too narrow. We have tested no fluoride, whose gap may be several eV too narrow.", "r²SCAN+U+rVV10 can choose the wrong magnetic order, or give one to a crystal that really has none.", "A U can give moments to a compound with one d electron that really has none, as it does the metal SrVO₃, and VO₂, whose ions really pair.", "With a U, an order of the d orbitals can distort a crystal far more than it really does."], "caution": "Some of these results are doubtful; see the notes after them.", "values": {"sites": {"Hg1": {"Vzz_1e21_V_per_m2": -58.8, "asymmetry": 0.26, "Vzz_axis": "towards a neighbouring Se", "isotope": "201Hg", "quadrupole_coupling_size_MHz": 550, "highest_NQR_line_MHz": 278}, "Hg2": {"Vzz_1e21_V_per_m2": -57.2, "asymmetry": 0.28, "Vzz_axis": "towards a neighbouring Se", "isotope": "201Hg", "quadrupole_coupling_size_MHz": 535, "highest_NQR_line_MHz": 271}, "V": {"Vzz_1e21_V_per_m2": 10.6, "asymmetry": 0.14, "isotope": "51V", "quadrupole_coupling_size_MHz": 13.4, "highest_NQR_line_MHz": 2.86}, "Se": {"Vzz_1e21_V_per_m2": -3.51, "asymmetry": 0.14}, "F1": {"Vzz_1e21_V_per_m2": 8.08, "asymmetry": 0.85}, "F2": {"Vzz_1e21_V_per_m2": 7.43, "asymmetry": 0.39}}}, "structure": {"cell": {"a": 12.341, "b": 7.207, "c": 4.651, "beta": 90.42}, "sites": [["Hg", "2a", 0, 0, 0], ["Hg", "4e", 0.25, 0.25, 0], ["V", "2d", 0, 0.5, 0.5], ["Se", "4i", 0.1666, 0, 0.6997], ["F", "4i", 0.3732, 0, 0.2751], ["F", "8j", 0.0604, 0.3146, 0.2806]], "relaxed_in": "r²SCAN+U+rVV10 (U = 1 eV on V)", "starting_structure": "a calculated one, made by putting other elements into a structure from the Materials Project or the Crystallography Open Database and relaxing it with the learned potential PET-OMat"}, "ground_state": {"method": "r²SCAN+U+rVV10", "program": "dft", "energy_above_hull_meV_per_atom": 0, "magnetic_order": "ferromagnetic", "kind_of_order_is_decided_in_this_method": false}, "notes_on_the_results": {"notes": ["We haven't compared a gradient at Hg1 and Hg2 with measurement, so the known error doesn't cover it.", "Where the asymmetry is near 1, Vzz's sign and axis say little.", "The remaining notes are on the crystal's structure and ground state.", "The crystal's relaxation moved far from the starting structure.", "The crystal's relaxation began in space group P-3m1 with 12 atoms in the primitive cell, and didn't keep that symmetry.", "The magnetic order is undecided, since the lowest states are too close to rank with confidence.", "The gap depends on the order: in r²SCAN+U+rVV10 and on the same k-points, another state, with opposed spins and no net moment, has a gap that is 0.07 eV wider.", "The electrons with a U may settle in several states, and this is the lowest that a search found in this cell."]}, "run_times": {"this_property": ["r²SCAN+U+rVV10 single point with electric field gradients (12 atoms, 256 k-points, spin-polarised): 4.9 min on 4 vCPUs (Intel Xeon)."]}}